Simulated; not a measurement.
{"film": "borosilicate glass with four B to 15 Si", "gas": "H₂", "method": "Plane-wave PAW DFT in VASP 6.6.1, at Γ, in fixed periodic cells with one neutral molecule or atom of the gas. The learned potential PET-MAD-S 1.6, with D3, proposed the sites and paths, and chose the optimiser's steps. Any structure here was then relaxed on r²SCAN+rVV10's own forces, with a cutoff of 400 eV and VASP's standard PAW datasets for most non-metals. Those settings also gave the vibrations, and leave multiple bonds such as N₂'s about 1% too long. Energies are single points at those structures, with more accurate datasets and a cutoff of 600 eV, in r²SCAN+rVV10, rev-vdW-DF2, PBE0-D3(BJ) and r²SCAN. The last lacks long-range dispersion, and any of them may prefer another site or path than the first's. Spin is assumed to be absent. Energies have no zero-point or thermal term, unless they say so.", "cells": "The film is modelled by 5 periodic cells, with no surface, which were chosen from 12 for a low energy and a wide gap. Each was built from chosen groups, with no dangling bond, by Wooten, Winer and Weaire's bond switching on our own rough springs, at a chosen 2.12 g/cm³, so its chemistry is assumed, and a deposited film has more defects. The learned potential PET-MAD-S 1.6 then relaxed each, with or without a brief anneal, and kept whichever of 40 or more local disturbances lowered it, and r²SCAN+rVV10 relaxed it to zero stress. This case tried 5 of them, with their atoms relaxed again in VASP.", "check_against_measurements": "This case has no verdict of its own. r²SCAN+rVV10's medians, with zero-point energy, were compared with measurements by marks that were set beforehand. Plain, melt-quenched amorphous SiO₂ passes, against silica glass. For He, Ne, H₂, O₂, Ar and N₂ the barriers to diffusion are off by 0.11 eV (14%) on average, and the permeabilities, at 200 to 1,000 °C, by a factor of 5. With Kr too, the permeabilities' activation energies are off by 0.16 eV (19%). Ar's barriers are too high, and O₂'s and N₂'s too low. SiO₂ of ordinary density that was built by bond switching is too open: its permeabilities are about 30 times too high, and their activation energies just miss their mark of 25%. A looser set of four barriers to diffusion, whose real films may differ from these cells, is off by 44%, and misses its mark of 35%. He's in amorphous ZrSiO₄ is within 1%, and water's is too low by under 10% in SiO₂ and by about a quarter in porous SiCOH, but H₂'s in hydrogenated carbon is six times too high. Against membranes that probably have pores or defects, with no mark, the activation energies of He and H₂ in SiC:H are six to eight times too high, and in the most methylated SiCOH, He's is about 20% too high and CO₂'s a third of the measured one. So a deposited film may pass a gas far more easily than these cells do.", "known_errors": "These are of the barrier to permeation in r²SCAN+rVV10, with percentages of the values' mean size. A case's cells scatter by 0.42 eV (37%) on average, as a standard deviation, so a median of five is itself rough. In cells of 22 films, nearly all of light elements, eight k-points or single points in a second code (our DFT code) each moved it by under 0.01 eV (under 1%) on average. Relaxing at the final settings moved it by 0.02 eV (1%), mostly through one cell that fell by a fifth. In the learned potential, eight copies of the cell with one molecule lowered it by 0.04 eV (3%) on average, and by up to 0.12 eV, in the 20 that converged. A harder search from another seed gave the same value, to 0.03 eV, in 24 of 28 cells, a lower one in two, a higher one in one, and no path in one. ", "film_alone": {"atoms_in_a_cell": {"Si": 30, "B": 8, "O": 72}, "density_g_per_cm3": 2.19, "median_gap_at_Γ_eV": {"r²SCAN+rVV10": 6.21, "rev-vdW-DF2": 5.44, "PBE0-D3(BJ)": 8.28, "r²SCAN": 6.35}}, "definitions": "A cell's path is the lowest that was found on which the gas can go on without end, in any one direction, through the periodic film. A window is a narrow place between two voids, and a top is a maximum of the energy along a path. The barrier to permeation is the highest top's energy minus the free gas's, and is negative where the whole path lies below that. The barrier to diffusion is that top's energy minus the cell's lowest site's, for a gas that has come to equilibrium among the sites. The gas has to stay whole, with no new covalent bond, though it may bind to a metal's ion, and H₂O, NH₃, HF and H₂ to any cation. Nothing here includes pinholes, cracks, grain boundaries, pores wider than a cell or transport after a reaction, any of which can carry far more in a real film. The potential searched the windows, dropping any hop in which the gas reacts, and it alone shows that a path joins up. DFT converged those of its tops that could be the highest, and their rivals, and then relaxed to both sides of the highest. A ring is a loop of the film's bonds at that top. The gas is followed in straight lines from the top to the minima on both sides, and may cross the smallest ring well before or after the top, which counts only if that ring is still whole. A larger ring is also named if one was found around the gas at the top. A top's lowest vibration is taken for the one along the path, and is left out. The gas's vibrations are harmonic, with the film held. One whose force constant is negative or under 0.05 eV/Å² is listed as soft, and is raised to that wherever it's used. The film's strain energy is that of its atoms as they stand, with the gas taken away, minus the relaxed film's. Two of the film's atoms count as bonded up to 0.33 Å beyond their covalent radii's sum, but not a metal to a metal, Si or Ge, nor two cations that only share an edge. A bond is listed as broken or made only if their distance also changes by more than 0.5 Å.", "cells_with_a_value": 5, "doubts": ["Some of these results are doubtful; see the notes after them."], "median_barrier_to_permeation_eV": {"r²SCAN+rVV10": 0.33, "rev-vdW-DF2": 0.36, "PBE0-D3(BJ)": 0.34, "r²SCAN": 0.43}, "methods_with_dispersion_agree_on_that": {"on_the_sign": true, "spread_eV": 0.03, "as_a_percent_of_r²SCAN+rVV10's": 9}, "median_barrier_to_diffusion_eV": {"r²SCAN+rVV10": 0.46, "rev-vdW-DF2": 0.47, "PBE0-D3(BJ)": 0.49, "r²SCAN": 0.48}, "r²SCAN+rVV10's_medians_with_the_gas's_zero-point_energy_eV": {"permeation": 0.44, "diffusion": 0.52}, "rough_permeability": {"about": "By transition-state theory at each cell's highest top alone: (kT/h) × (q_top/q_gas) × exp(−E/kT) × L²/(3V) ÷ RT. E is the barrier to permeation with no zero-point energy, L the path's repeat and V the cell's volume. q_top is the partition function of the gas's vibrations there, less the lowest, and q_gas the free ideal gas's in a unit volume, both from the bottoms of their wells. Every method takes r²SCAN+rVV10's vibrations. For a dilute gas, the flux through a film is this times the difference in pressure, divided by the thickness. It leaves out other paths and tops, tunnelling, the film's own motion and any change in the film on heating. It's therefore uncertain by a power of ten at best, and by many where the barrier is high, the film is cold or the cells differ.", "median_log10_of_mol_per_m_s_Pa": {"25 °C": {"r²SCAN+rVV10": -20.0, "rev-vdW-DF2": -19.9, "PBE0-D3(BJ)": -20.1, "r²SCAN": -21.6}, "200 °C": {"r²SCAN+rVV10": -17.4, "rev-vdW-DF2": -17.3, "PBE0-D3(BJ)": -17.5, "r²SCAN": -18.4}, "400 °C": {"r²SCAN+rVV10": -16.1, "rev-vdW-DF2": -16.0, "PBE0-D3(BJ)": -16.1, "r²SCAN": -16.8}, "900 °C": {"r²SCAN+rVV10": -14.6, "rev-vdW-DF2": -14.5, "PBE0-D3(BJ)": -14.6, "r²SCAN": -15.0}}, "r²SCAN+rVV10's_in_each_cell": {"25 °C": [-14.9, -20.0, -21.1, -18.1, -21.6], "200 °C": [-13.9, -17.4, -18.0, -16.0, -18.4], "400 °C": [-13.4, -16.1, -16.4, -14.8, -16.7], "900 °C": [-12.7, -14.6, -14.7, -13.6, -14.9]}}, "by_cell": {"cell 1": {"search": "The potential tried 71 windows and relaxed 26 hops among 43 sites, in 12,547 force calls. The path repeats after 16.8 Å. DFT was run at 2 of its 7 tops, and at 0 of rival paths.", "highest_top": {"energy_above_the_free_gas_eV": {"r²SCAN+rVV10": 0.09, "rev-vdW-DF2": 0.13, "PBE0-D3(BJ)": 0.08, "r²SCAN": 0.17}, "r²SCAN+rVV10": {"it_is": "a converged saddle", "zero-point_energy_above_the_free_gas's_eV": 0.09, "gas's_wavenumbers_per_cm": [140, 250, 440, 570, 4410], "gas's_bonds_Å": [0.742], "nearest_contacts_Å": "H···O 2.40, H···O 2.53, H···O 2.53, H···B 2.57, H···O 2.71, H···Si 2.98", "gas's_Bader_charge": 0.01, "from_its_centre_to_the_untouched_film's_nearest_atom_Å": 2.49, "film's_largest_move_Å": "O 0.17", "film's_strain_energy_eV": 0.04, "film's_bonds_changed": "none", "gas's_atoms_from_its_centre_Å": "H 0.31 -0.01 -0.21; H -0.31 0.01 0.21", "film's_atoms_within_4_Å_of_that_centre": "O -0.78 -1.85 1.66; B 0.58 -1.89 1.69; O -0.64 0.45 -2.50; O 0.53 2.35 -1.10; O 1.34 -0.87 2.18; Si -0.61 2.03 -2.18; O 0.78 1.75 2.64; B 1.70 2.83 -0.65; O 1.20 -3.02 1.21; Si 1.46 0.38 3.18; O 0.42 -1.97 -2.90; O 2.82 2.05 -0.66; Si -0.63 -0.85 -3.44; O -2.02 2.55 -1.60; Si -1.73 -3.16 1.45; O -3.42 -1.58 -1.10"}}, "barrier_to_diffusion_eV": {"r²SCAN+rVV10": 0.21, "rev-vdW-DF2": 0.27, "PBE0-D3(BJ)": 0.22, "r²SCAN": 0.22}, "the_step_across_that_top_in_r²SCAN+rVV10": {"gas's_move_Å": 4.9, "film's_largest_move_Å": 0.0, "smallest_ring_found_that_the_gas_passes_through": "Si₇B₃O₁₀", "top_above_the_minima_on_its_two_sides,_at_the_relaxations'_settings_eV": [0.21, 0.18]}}, "cell 2": {"search": "The potential tried 74 windows and relaxed 42 hops among 43 sites, in 25,127 force calls. The path repeats after 12.0 Å. DFT was run at 2 of its 8 tops, and at 4 of rival paths.", "highest_top": {"energy_above_the_free_gas_eV": {"r²SCAN+rVV10": 0.33, "rev-vdW-DF2": 0.32, "PBE0-D3(BJ)": 0.34, "r²SCAN": 0.43}, "r²SCAN+rVV10": {"it_is": "a converged saddle", "zero-point_energy_above_the_free_gas's_eV": 0.11, "gas's_wavenumbers_per_cm": [280, 380, 450, 610, 4430], "gas's_bonds_Å": [0.741], "nearest_contacts_Å": "H···O 2.16, H···O 2.28, H···O 2.57, H···O 2.59, H···Si 2.76, H···Si 2.97", "gas's_Bader_charge": 0.0, "from_its_centre_to_the_untouched_film's_nearest_atom_Å": 2.06, "film's_largest_move_Å": "O 0.51", "film's_strain_energy_eV": 0.2, "film's_bonds_changed": "none", "gas's_atoms_from_its_centre_Å": "H -0.34 -0.13 -0.08; H 0.34 0.13 0.08", "film's_atoms_within_4_Å_of_that_centre": "O 1.75 0.30 1.70; O -1.71 0.66 -1.72; O 1.02 -2.21 -0.81; O -2.22 1.42 0.72; Si -2.03 1.93 -0.77; O -0.59 1.02 2.77; O -0.25 -1.15 -2.91; Si 0.99 1.30 2.73; O -0.81 3.00 -0.84; Si -0.97 0.26 -3.10; Si 1.08 -3.19 0.50; O 1.77 -2.36 1.71; Si 0.60 -2.39 -2.37; Si 2.67 -1.03 1.92; Si -1.96 1.73 2.27; B 1.33 1.67 -2.83; O 2.30 0.73 -2.76; O 0.14 1.38 -3.46; O 1.20 2.82 2.24; O -0.37 -3.70 0.98; O 1.46 2.89 -2.24"}}, "barrier_to_diffusion_eV": {"r²SCAN+rVV10": 0.46, "rev-vdW-DF2": 0.46, "PBE0-D3(BJ)": 0.49, "r²SCAN": 0.48}, "the_step_across_that_top_in_r²SCAN+rVV10": {"gas's_move_Å": 5.7, "film's_largest_move_Å": 0.3, "smallest_ring_found_that_the_gas_passes_through": "Si₇O₇", "top_above_the_minima_on_its_two_sides,_at_the_relaxations'_settings_eV": [0.42, 0.25]}}, "cell 3": {"search": "The potential tried 72 windows and relaxed 23 hops among 39 sites, in 17,079 force calls. The path repeats after 11.7 Å. DFT was run at 1 of its 3 tops, and at 0 of rival paths.", "highest_top": {"energy_above_the_free_gas_eV": {"r²SCAN+rVV10": 0.41, "rev-vdW-DF2": 0.45, "PBE0-D3(BJ)": 0.38, "r²SCAN": 0.49}, "r²SCAN+rVV10": {"it_is": "a converged saddle", "zero-point_energy_above_the_free_gas's_eV": 0.11, "gas's_wavenumbers_per_cm": [190, 330, 400, 770, 4470], "gas's_bonds_Å": [0.738], "nearest_contacts_Å": "H···O 2.11, H···O 2.15, H···O 2.49, H···B 2.60, H···O 2.67, H···Si 2.76", "gas's_Bader_charge": 0.0, "from_its_centre_to_the_untouched_film's_nearest_atom_Å": 2.05, "film's_largest_move_Å": "O 0.29", "film's_strain_energy_eV": 0.16, "film's_bonds_changed": "none", "gas's_atoms_from_its_centre_Å": "H -0.20 0.09 -0.30; H 0.20 -0.09 0.30", "film's_atoms_within_4_Å_of_that_centre": "O -1.96 -1.12 -0.56; O 2.15 -0.11 1.07; O 1.68 1.88 -0.10; B 2.38 1.21 0.86; Si 0.37 2.79 -0.32; O -0.57 2.68 0.99; O -0.45 2.38 -1.64; O -2.68 1.16 0.70; O -0.05 -2.48 -1.77; Si -3.16 -0.23 0.05; Si -1.62 -2.19 -1.71; O 2.02 -1.45 -2.29; O 1.91 -2.66 1.01; B 1.29 -2.54 -1.94; Si 3.01 -1.47 0.98; Si -2.11 2.47 1.45; Si -1.18 2.23 -3.08; O -2.44 1.25 -2.90"}}, "barrier_to_diffusion_eV": {"r²SCAN+rVV10": 0.52, "rev-vdW-DF2": 0.6, "PBE0-D3(BJ)": 0.52, "r²SCAN": 0.53}, "the_step_across_that_top_in_r²SCAN+rVV10": {"gas's_move_Å": 5.8, "film's_largest_move_Å": 0.2, "smallest_ring_found_that_the_gas_passes_through": "Si₆B₂O₈", "top_above_the_minima_on_its_two_sides,_at_the_relaxations'_settings_eV": [0.27, 0.51]}}, "cell 4": {"search": "The potential tried 74 windows and relaxed 48 hops among 33 sites, in 20,076 force calls. The path repeats after 20.0 Å. DFT was run at 3 of its 9 tops, and at 5 of rival paths.", "highest_top": {"energy_above_the_free_gas_eV": {"r²SCAN+rVV10": 0.26, "rev-vdW-DF2": 0.36, "PBE0-D3(BJ)": 0.24, "r²SCAN": 0.36}, "r²SCAN+rVV10": {"it_is": "a converged saddle", "zero-point_energy_above_the_free_gas's_eV": 0.1, "gas's_wavenumbers_per_cm": [200, 290, 470, 690, 4420], "gas's_bonds_Å": [0.741], "nearest_contacts_Å": "H···O 2.41, H···O 2.42, H···O 2.43, H···O 2.60, H···Si 2.72, H···O 2.78", "gas's_Bader_charge": 0.0, "from_its_centre_to_the_untouched_film's_nearest_atom_Å": 2.09, "film's_largest_move_Å": "O 0.36", "film's_strain_energy_eV": 0.14, "film's_bonds_changed": "none", "gas's_atoms_from_its_centre_Å": "H -0.11 -0.04 0.35; H 0.11 0.04 -0.35", "film's_atoms_within_4_Å_of_that_centre": "O 1.71 1.69 0.37; O -0.94 -1.97 -1.19; O -1.91 -1.44 1.18; Si -2.25 -1.54 -0.39; O -0.60 2.08 1.77; O -2.76 -0.08 -0.88; B -2.33 0.82 -1.82; Si 0.81 2.69 1.25; O 1.08 -1.25 -2.61; Si 2.99 0.74 0.23; O 2.98 0.10 -1.26; O 2.96 -0.40 1.39; O -1.64 0.43 -2.94; Si -0.18 -2.25 -2.57; Si 2.59 -1.25 -2.05; O 2.71 -2.43 -0.96; O -2.64 2.14 -1.70; Si -2.75 -1.26 2.55"}}, "barrier_to_diffusion_eV": {"r²SCAN+rVV10": 0.39, "rev-vdW-DF2": 0.47, "PBE0-D3(BJ)": 0.38, "r²SCAN": 0.39}, "the_step_across_that_top_in_r²SCAN+rVV10": {"gas's_move_Å": 6.3, "film's_largest_move_Å": 0.2, "smallest_ring_found_that_the_gas_passes_through": "Si₈O₈", "top_above_the_minima_on_its_two_sides,_at_the_relaxations'_settings_eV": [0.31, 0.4]}}, "cell 5": {"search": "The potential tried 73 windows and relaxed 33 hops among 37 sites, in 25,950 force calls. The path repeats after 11.5 Å. DFT was run at 4 of its 8 tops, and at 0 of rival paths.", "highest_top": {"energy_above_the_free_gas_eV": {"r²SCAN+rVV10": 0.43, "rev-vdW-DF2": 0.49, "PBE0-D3(BJ)": 0.4, "r²SCAN": 0.52}, "r²SCAN+rVV10": {"it_is": "a converged saddle", "zero-point_energy_above_the_free_gas's_eV": 0.11, "gas's_wavenumbers_per_cm": [240, 310, 400, 770, 4480], "gas's_bonds_Å": [0.737], "nearest_contacts_Å": "H···O 2.27, H···O 2.29, H···O 2.41, H···O 2.54, H···Si 2.77, H···O 2.80", "gas's_Bader_charge": 0.01, "from_its_centre_to_the_untouched_film's_nearest_atom_Å": 2.05, "film's_largest_move_Å": "O 0.28", "film's_strain_energy_eV": 0.15, "film's_bonds_changed": "none", "gas's_atoms_from_its_centre_Å": "H 0.33 -0.16 0.07; H -0.33 0.16 -0.07", "film's_atoms_within_4_Å_of_that_centre": "O -1.02 -1.58 -1.35; O 1.64 1.51 0.91; O -0.39 2.54 -0.45; O -0.07 -1.54 2.16; Si 1.24 2.43 -0.36; O -0.31 0.75 2.67; Si 1.08 1.54 2.42; B -0.53 -0.57 2.98; O 1.95 1.81 -1.68; O 1.46 -2.66 -1.08; Si 0.01 -2.74 -1.76; Si -2.38 -0.98 -2.01; O -3.24 -0.35 -0.79; O -1.97 0.18 -3.06; Si 0.69 -2.95 2.08; O 2.15 -2.69 1.42; Si -1.48 3.62 0.06"}}, "barrier_to_diffusion_eV": {"r²SCAN+rVV10": 0.57, "rev-vdW-DF2": 0.65, "PBE0-D3(BJ)": 0.56, "r²SCAN": 0.58}, "the_step_across_that_top_in_r²SCAN+rVV10": {"gas's_move_Å": 5.8, "film's_largest_move_Å": 0.2, "smallest_ring_found_that_the_gas_passes_through": "Si₆B₂O₈", "larger_ring_found_around_the_gas_at_the_top": "Si₈B₂O₁₀", "top_above_the_minima_on_its_two_sides,_at_the_relaxations'_settings_eV": [0.34, 0.48]}}}, "notes_on_the_results": {"doubts": ["In cell 1, r²SCAN+rVV10 confirmed no saddle at 1 of the path's tops, and slid well aside and below the proposal there, so the value may be too low."]}, "run_times": ["r²SCAN+rVV10 relaxation and vibrations of the free gas, in VASP (2 atoms): 198 s on 16 vCPUs (AMD EPYC).", "single points in r²SCAN+rVV10, then rev-vdW-DF2, then r²SCAN, then PBE0-D3(BJ), in VASP, 16 runs (2 to 112 atoms): 162 to 2,292 s each on 16 vCPUs (AMD EPYC, Intel Xeon).", "r²SCAN+rVV10 relaxation of the film alone, in VASP, 7 runs (110 atoms): 258 to 4,712 s each on 16 vCPUs (AMD EPYC, Intel Xeon).", "the search for sites and paths with the learned potential PET-MAD-S 1.6, 5 runs (112 atoms): 2,220 to 9,942 s each on 16 vCPUs (AMD EPYC, Intel Xeon).", "r²SCAN+rVV10 relaxation of the gas at a site, in VASP, 20 runs (112 atoms): 188 to 493 s each on 16 vCPUs (AMD EPYC, Intel Xeon).", "r²SCAN+rVV10 search for the saddle at a top, in VASP, 21 runs (112 atoms): 306 to 2,461 s each on 16 vCPUs (AMD EPYC, Intel Xeon).", "r²SCAN+rVV10 relaxations from both sides of the highest top, in VASP, 5 runs (112 atoms): 1,122 to 2,042 s each on 16 vCPUs (AMD EPYC).", "single points in r²SCAN+rVV10, in VASP, 10 runs (110 atoms): 235 to 424 s each on 16 vCPUs (AMD EPYC, Intel Xeon).", "r²SCAN+rVV10 vibrations of the gas in the held film, in VASP, 10 runs (112 atoms): 443 to 831 s each on 16 vCPUs (AMD EPYC)."]}